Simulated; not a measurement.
{"material": "amorphous Si₅₀La₃₃B₁₇ oxide", "nominal_atomic_percent": {"B": 6.18, "La": 12.0, "O": 63.64, "Si": 18.18}, "how_its_cells_were_made": "The learned potential PET-MAD-S 1.6 cooled 6 melts of about 99 atoms (starting temperature 4200 to 4500 K) at 120 K/ps, with its pressure corrected to DFT's, to 45% of their starting temperature, and then to 300 K in a few ps. VASP, in r²SCAN+rVV10 without spin, then relaxed each glass's atoms and volume at 0 K. Springs kept the hot anions from pairing. So fast a quench leaves more disorder than a real glass has, and the composition may really crystallise or unmix.", "cell": "Number 1 of 6. One cell's values scatter about the glass's.", "atoms_in_the_cell": {"B": 6, "La": 12, "O": 63, "Si": 18}, "structure": {"method": "A learned potential's quench, last relaxed in r²SCAN+rVV10 by our DFT code.", "cubic_cell_side_angstrom": 11.031, "positions_angstrom": {"B": [[6.99, 3.24, 7.83], [5.74, 2.46, 2.09], [9.48, 1.78, 0.66], [1.48, 8.77, 8.67], [4.06, 6.58, 7.34], [5.71, 4.38, 3.87]], "La": [[0.95, 6.85, 5.61], [8.99, 3.3, 4.86], [3.78, 9.51, 6.82], [0.1, 5.9, 9.6], [4.48, 8.69, 10.51], [6.3, 1.23, 10.6], [4.69, 4.76, 10.31], [9.32, 1.77, 8.72], [5.72, 1.51, 5.0], [9.93, 9.54, 10.69], [4.08, 7.28, 3.28], [8.08, 6.61, 3.41]], "O": [[6.36, 10.4, 6.29], [1.46, 4.61, 2.28], [4.11, 0.23, 10.23], [6.24, 6.94, 10.53], [10.36, 7.19, 3.27], [9.55, 1.42, 2.06], [10.34, 4.91, 0.35], [2.3, 2.2, 1.18], [8.16, 1.3, 4.24], [4.52, 1.7, 2.66], [2.75, 5.41, 4.41], [1.08, 9.04, 7.28], [5.02, 8.6, 5.04], [1.1, 6.91, 1.21], [0.82, 5.1, 7.35], [2.07, 2.82, 6.59], [9.08, 4.42, 2.79], [0.54, 4.17, 4.88], [6.22, 4.38, 7.69], [6.21, 3.26, 3.26], [5.2, 6.38, 6.51], [6.12, 10.66, 3.8], [10.4, 2.93, 6.85], [8.04, 8.82, 7.56], [7.47, 0.13, 8.64], [8.25, 10.26, 2.32], [9.93, 9.88, 6.04], [6.36, 8.25, 2.71], [8.18, 8.18, 0.97], [0.54, 8.27, 9.5], [2.39, 2.7, 3.76], [6.25, 9.92, 0.53], [4.05, 6.3, 8.65], [4.47, 2.61, 9.26], [7.79, 8.66, 4.97], [3.08, 9.12, 1.37], [7.57, 5.28, 5.49], [1.24, 10.97, 0.32], [3.17, 0.74, 7.82], [1.92, 1.86, 9.68], [5.53, 9.31, 8.42], [8.64, 2.97, 0.48], [7.9, 5.58, 0.9], [1.78, 7.94, 3.66], [5.78, 5.61, 3.39], [3.48, 0.69, 5.41], [6.83, 1.43, 1.93], [2.04, 5.0, 10.62], [5.46, 3.11, 0.89], [10.8, 2.1, 0.02], [3.62, 6.01, 1.3], [0.99, 0.43, 6.34], [7.34, 2.92, 9.1], [3.03, 7.25, 6.69], [8.93, 0.68, 10.86], [2.74, 9.05, 8.96], [7.45, 2.55, 6.74], [10.53, 10.76, 8.5], [9.72, 7.24, 6.13], [2.25, 0.19, 2.77], [5.31, 4.09, 5.2], [9.02, 7.12, 9.94], [0.43, 9.29, 1.88]], "Si": [[6.34, 9.48, 4.83], [2.91, 1.67, 2.6], [6.88, 9.94, 7.82], [0.07, 10.33, 7.06], [2.06, 5.57, 1.09], [1.28, 1.58, 0.09], [9.06, 4.4, 1.15], [1.87, 4.24, 3.8], [3.45, 1.38, 9.31], [8.16, 0.83, 2.69], [6.13, 5.12, 6.24], [1.86, 10.12, 1.61], [8.91, 8.59, 6.21], [7.79, 6.9, 10.95], [7.1, 9.27, 1.7], [0.62, 7.77, 2.53], [2.4, 1.24, 6.45], [0.73, 3.73, 6.52]]}}, "density": {"method": "The volume that VASP's r²SCAN+rVV10 gave after the learned potential's quench.", "known_error": "It was 4% from the measured density (root mean square) in 45 oxide glasses and dense films.", "g_per_cm3": 4.01}, "thermal_conductivity": {"method": "Calculated by the harmonic theory of Allen and Feldman, in r²SCAN+rVV10 without spin, by our plane-wave PAW DFT code. That relaxed the cell's atoms again at its volume, to 0.003 eV/Å, and found its force constants by perturbation theory, at 500 eV and Γ. They were interpolated to 4×4×4 wavevectors, with the long-ranged forces of the Born charges. A mode's diffusivity sums its couplings to the others by the heat flux, and we gave that sum's delta function a Gaussian's standard deviation of 1.4 meV, which is four spacings of the lower half of the modes. The modes have Bose–Einstein statistics, and the structure is frozen at every temperature. Anharmonicity, the long free paths of sound waves, any electrons' heat and a film's interfaces are left out.", "known_error": "It usually reads low, and it failed its check on films. For about 55 bulk oxide glasses at room temperature, it gave a median 0.8 of the measured value, and 0.65 to 1.1 for eight in ten. About a quarter of those were measured as diffusivities, which we multiplied by our own heat capacities. For 19 oxide and nitride films the median was 0.8 too, but that range was 0.5 to 1.6, and it predicted the changes between one laboratory's films no better than assuming none. In–Zn and In–Ga–Zn oxides read 0.45 to 0.75, and no oxide of Hf or Zr could be checked. Other temperatures are nearly unchecked, and the cold values can be much lower still, as Si₃N₄'s was at 100 K.", "at_300_k_w_per_m_k": 0.641, "along_x_y_and_z_at_300_k_w_per_m_k": [0.627, 0.702, 0.593], "by_temperature_w_per_m_k": {"100 K": 0.361, "150 K": 0.471, "200 K": 0.546, "250 K": 0.6, "300 K": 0.641, "400 K": 0.697, "500 K": 0.732, "600 K": 0.755}}, "dielectric_response": {"method": "Perturbation theory in r²SCAN+rVV10 by our DFT code, on a shifted 2×2×2 mesh, with the ions' part from the harmonic modes at Γ. One soft mode can dominate that part in a cell.", "known_error": "These weren't themselves checked against measurements. In 356 oxide cells both constants were a median 2% above those of a method in VASP, whose static constant erred by about 25% against measured oxides. That one was 1.6 to 1.8 times too high for five of nine films with much La or Zr, and only 0.4 to 0.6 of the four highest measured constants, those of Nb₂O₅, SrTa₂O₆, LaLuO₃ and a bismuth borate.", "electronic_dielectric_constant": 2.98, "static_dielectric_constant": 12.5, "mean_born_charges_e": {"B": 2.32, "La": 4.0, "O": -1.92, "Si": 3.26}}, "run_times": ["r²SCAN+rVV10 relaxation, perturbation theory with a field and Allen–Feldman sums in our DFT code (99 atoms): 793 s on 16 vCPUs (Intel Xeon)."]}